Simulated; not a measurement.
{"formula": "SrZnCl4", "space_group": "I4_1/a", "property": "quasiparticle band gap", "method": {"name": "G₀W₀ from r²SCAN, without phonons or spin–orbit coupling, but for the values that name the coupling", "program": "dft", "known_error": "In our tests on 11 crystals to which it gave over 7 eV, G₀W₀ from r²SCAN missed the measured band gap by 0.45 eV on average and by up to 0.9, and was too wide in all five oxides and too narrow in three of four fluorides."}, "notes": ["For the gap with spin–orbit coupling, each band edge is moved as the coupling moves it in r²SCAN.", "Excitons absorb light below this gap: in our calculations on halides by 0.1 eV in a network with a narrow gap, as in PbI₂, and by 0.5 to 2.3 eV where the gap is wide or the complexes are separate, as in NaCl, LiF and Cs₂TiBr₆.", "The DFT code gives the quasiparticle levels, and our own scripts extrapolate them in plane waves and k-points and interpolate them onto a denser mesh of k-points.", "Coordinates of k are in the reciprocal axes of the conventional cell."], "caution": "Some of these results are doubtful; see the notes after them.", "values": {"band_gap_eV": 7.55, "gap_type": "direct, or nearly so", "valence_top_at": "Γ", "conduction_bottom_at": "Γ", "least_direct_gap_eV": 7.55, "numerical_error_eV": 0.06, "quasiparticle_weight_at_valence_top": 0.8, "quasiparticle_weight_at_conduction_bottom": 0.85, "gap_between_the_same_states_in_r²SCAN_eV": 5.26, "gap_between_the_same_states_with_bare_exchange_eV": 13.7, "band_gap_with_spin_orbit_eV": 7.52, "least_direct_gap_with_spin_orbit_eV": 7.52}, "structure": {"origin_choice": 2, "cell": {"a": 6.468, "c": 14.276}, "sites": [["Sr", "4a", 0, 0.25, 0.125], ["Zn", "4b", 0, 0.25, 0.625], ["Cl", "16f", 0.1572, 0.0078, 0.2927]], "relaxed_in": "r²SCAN+rVV10", "starting_structure": "a calculated one from the Materials Project"}, "ground_state": {"method": "r²SCAN+rVV10", "program": "dft", "energy_above_hull_meV_per_atom": 0, "band_gap_eV": 5.21, "magnetic_order": "none"}, "notes_on_the_results": {"notes": ["G₀W₀ starts from r²SCAN without rVV10, whose gap on this structure is 5.26 eV.", "Other k-points, in another valley or along a flat band, lie so near an edge in energy that whether the gap is direct is too close to tell. Taken at face value, the valence band is 0.04 eV lower at the zone-boundary point k = (0, 0, 1) than at Γ.", "On 27 k-points, with the screening and the empty bands cut off at 100 eV, G₀W₀'s gap is an unconverged 7.35 eV. Extrapolating the mesh, from 9 and 27 points, changes that by −0.01 eV. Extrapolating the basis, by runs with harder PAW files and cutoffs of up to 260 eV on a coarser mesh, and by a remainder that is fitted to higher cutoffs in small cells, changes it by +0.20 eV. The numerical error is about ±0.06 eV, mostly from the basis.", "The remaining notes are on the crystal's structure and ground state.", "Only estimates put some other structures of this formula higher, so one may still be lower. They rest partly on a stored DFT result in the DFT code's r²SCAN, shifted by a fit to the scale of the DFT code's r²SCAN+rVV10, and partly on a structure that a learned potential relaxed, and DFT didn't."]}, "run_times": {"this_property": ["G₀W₀@r²SCAN quasiparticle energies with their ground state, 4 runs (12 atoms): from 20 s (4 k-points, 728 bands, 100 eV screening cutoff) to 80 s (4 k-points, 1,495 bands, 165 eV screening cutoff) on 4 vCPUs (Intel Xeon), summing to 2.4 min.", "G₀W₀@r²SCAN quasiparticle energies with their ground state, 2 runs (12 atoms): 22 s (3×3×3 k-mesh, 728 bands, 100 eV screening cutoff) and 95 s (4 k-points, 2,900 bands, 260 eV screening cutoff) on 16 vCPUs (Intel Xeon).", "r²SCAN+rVV10 single point with band energies (12 atoms, 32 k-points, bands at 5 k-points): 11 s on 4 vCPUs (Intel Xeon).", "r²SCAN single point, 2 runs (12 atoms): 7 s (32 k-points) and 14 s (128 k-points) on 4 vCPUs (AMD EPYC).", "r²SCAN single point with band energies, 2 runs (12 atoms, 32 k-points): 7 s (bands at 3 k-points) and 16 s (bands at 49 k-points) on 4 vCPUs (AMD EPYC).", "r²SCAN+SOC single point with band energies (12 atoms, 32 k-points, with a search for the band edges over many further k-points): 13 s on 16 vCPUs (Intel Xeon).", "Together these used 48 vCPU-minutes."]}}